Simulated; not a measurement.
{"formula": "C7H7BO3", "space_group": "C2/c", "property": "electric field gradients and quadrupole couplings", "method": {"name": "r²SCAN+rVV10", "program": "dft", "known_error": "In our tests on 74 crystals, 83 quadrupole couplings of various elements lay typically 10% from the measured ones, and within 25% four times in five, though small ones can be far off."}, "notes": ["The gradients are for atoms at rest. Vzz is the tensor's principal value of largest size. A coupling is the size of eQVzz/h, for the isotope's tabulated quadrupole moment Q (Stone, IAEA, INDC(NDS)-0833, 2021). A site's number counts its element's sites in the structure's order.", "Our tests had no ²H. Where water or a CH₃, NH₃ or NH₄ group turns, a measured coupling is an average, and can be far smaller.", "The remaining notes are on the crystal's structure and ground state.", "In a crystal of molecules, the gap in r²SCAN+rVV10 was typically 35 to 45% narrower than by G₀W₀ in our tests."], "structure": {"cell": {"a": 22.455, "b": 3.625, "c": 16.934, "beta": 102.75}, "sites": [["C", "8f", 0.1006, 0.14, 0.3094], ["C", "8f", 0.113, 0.182, 0.3933], ["C", "8f", 0.1275, 0.0541, 0.6834], ["C", "8f", 0.1444, 0.0022, 0.7705], ["C", "8f", 0.1712, 0.0797, 0.4367], ["C", "8f", 0.2022, 0.1025, 0.8155], ["C", "8f", 0.2154, 0.0593, 0.8985], ["H", "8f", 0.0203, 0.5143, 0.077], ["H", "8f", 0.0561, 0.2168, 0.2732], ["H", "8f", 0.0807, -0.0348, 0.6542], ["H", "8f", 0.1115, 0.3042, 0.5527], ["H", "8f", 0.1826, 0.1089, 0.5022], ["H", "8f", 0.2359, 0.2147, 0.785], ["H", "8f", 0.2398, 0.3655, 0.0664], ["B", "8f", 0.063, 0.339, 0.4356], ["O", "8f", 0.0078, 0.4344, 0.3894], ["O", "8f", 0.0727, 0.3859, 0.5179], ["O", "8f", 0.1607, 0.1939, 0.6427]], "relaxed_in": "r²SCAN+rVV10", "starting_structure": "a measured one from the Crystallography Open Database"}, "values": {"sites": {"C1": {"Vzz_1e21_V_per_m2": 3.97, "asymmetry": 0.11}, "C2": {"Vzz_1e21_V_per_m2": 3.52, "asymmetry": 0.49}, "C3": {"Vzz_1e21_V_per_m2": 5.47, "asymmetry": 0.29}, "C4": {"Vzz_1e21_V_per_m2": 2.41, "asymmetry": 0.35}, "C5": {"Vzz_1e21_V_per_m2": 3.75, "asymmetry": 0.12}, "C6": {"Vzz_1e21_V_per_m2": 3.7, "asymmetry": 0.1}, "C7": {"Vzz_1e21_V_per_m2": 3.0, "asymmetry": 0.12}, "H1": {"Vzz_1e21_V_per_m2": 3.33, "asymmetry": 0.09, "isotope": "2H", "quadrupole_coupling_size_MHz": 0.23, "highest_NQR_line_MHz": 0.177}, "H2": {"Vzz_1e21_V_per_m2": 2.79, "asymmetry": 0.05, "isotope": "2H", "quadrupole_coupling_size_MHz": 0.193, "highest_NQR_line_MHz": 0.147}, "H3": {"Vzz_1e21_V_per_m2": 2.38, "asymmetry": 0.05, "isotope": "2H", "quadrupole_coupling_size_MHz": 0.164, "highest_NQR_line_MHz": 0.125}, "H4": {"Vzz_1e21_V_per_m2": 3.24, "asymmetry": 0.08, "isotope": "2H", "quadrupole_coupling_size_MHz": 0.224, "highest_NQR_line_MHz": 0.172}, "H5": {"Vzz_1e21_V_per_m2": 2.78, "asymmetry": 0.06, "isotope": "2H", "quadrupole_coupling_size_MHz": 0.192, "highest_NQR_line_MHz": 0.147}, "H6": {"Vzz_1e21_V_per_m2": 2.87, "asymmetry": 0.03, "isotope": "2H", "quadrupole_coupling_size_MHz": 0.198, "highest_NQR_line_MHz": 0.15}, "H7": {"Vzz_1e21_V_per_m2": 2.91, "asymmetry": 0.05, "isotope": "2H", "quadrupole_coupling_size_MHz": 0.201, "highest_NQR_line_MHz": 0.153}, "B": {"Vzz_1e21_V_per_m2": 3.02, "asymmetry": 0.38, "Vzz_axis": "at 90° to its shortest bond (to O)", "isotope": "11B", "quadrupole_coupling_size_MHz": 2.97, "highest_NQR_line_MHz": 1.52}, "O1": {"Vzz_1e21_V_per_m2": 9.95, "asymmetry": 0.12, "isotope": "17O", "quadrupole_coupling_size_MHz": 6.16, "highest_NQR_line_MHz": 1.84}, "O2": {"Vzz_1e21_V_per_m2": 10.0, "asymmetry": 0.33, "isotope": "17O", "quadrupole_coupling_size_MHz": 6.21, "highest_NQR_line_MHz": 1.83}, "O3": {"Vzz_1e21_V_per_m2": -16.5, "asymmetry": 0.21, "isotope": "17O", "quadrupole_coupling_size_MHz": 10.2, "highest_NQR_line_MHz": 3.04}}}, "ground_state": {"method": "r²SCAN+rVV10", "program": "dft", "energy_above_hull_meV_per_atom": 212, "magnetic_order": "none"}, "notes_on_the_results": {"notes": ["By Löwdin's projections, B's p orbital along the axis of Vzz holds 0.49 electrons, and the two across it 0.65 each on average. These counts move charge from anions to cations, so they compare only between sites with like neighbours, and to about 0.03 electron. In our tests an imbalance of under 0.2 electron followed the gradient poorly."]}, "run_times": {"this_property": ["r²SCAN+rVV10 single point with electric field gradients (72 atoms, 80 k-points): 38 s on 16 vCPUs (Intel Xeon).", "r²SCAN+rVV10 single point (72 atoms, 80 k-points): 49 s on 16 vCPUs (Intel Xeon).", "Together these used 23 vCPU-minutes."]}}